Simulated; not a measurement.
{"reaction": "[BH2(OH)]2 → 2 BH2(OH)", "what": "Splitting the dimer of hydroxyborane, in the gas", "ligands": {"OH": "hydroxo"}, "about": "Each species is calculated as one uncharged molecule in vacuum, in its lowest form found, whatever its form in a real solid, liquid or vapour. Molecules are chosen to fill series, and some have never been made.", "series": ["Splitting the dimer of MH2(OH), in the gas", "Splitting the dimer of B(OH)Z2, in the gas", "Splitting the dimer of BH2Z, in the gas"], "method": {"program": "The DFT code, in Gaussian basis sets, with all electrons and scalar relativity (X2C).", "structures": "Shapes, conformers and spins were searched with the learned potential OrbMol-v2. The lowest few of each spin were then relaxed in PBE0-D3(BJ), which also gave the harmonic vibrations. That used x2c-TZVPPall on C and H, and the energies' basis on other atoms.", "energies": "Single points on those structures, each with a search for lower electronic states, in x2c-TZVPPall (quadruple zeta from K on) with added diffuse functions, and with no counterpoise correction. Open shells are unrestricted, and so is a singlet where that lowers it. Each species has the spin that is lowest in ωB97M-V, which is the main method. ωB97M(2) is a double hybrid.", "CCSD(T)": "On restricted Hartree–Fock orbitals, in x2c-TZVPPall, plus MP2's change on going to x2c-QZVPPall with added diffuse functions. Hf to Hg instead have cc-pwCVTZ-PP and cc-pwCVQZ-PP, with core potentials. The valence is correlated, with any shells just under it, and the rest is frozen. It isn't extrapolated to a complete basis.", "thermal_terms": "An ideal gas at 1 bar, of rigid rotors with PBE0-D3(BJ)'s unscaled harmonic vibrations. The entropy of modes under about 100 cm⁻¹ is damped by Grimme's formula. Only one conformer counts, so entropies and free energies of floppy molecules are rough. All the methods share these terms, and the spin–orbit shift.", "charges_and_bond_orders": "Intrinsic charges and spin populations come from the DFT code's own form of intrinsic atomic orbitals, and bond orders are Wiberg–Mayer indices in similar orbitals.", "spin_orbit_coupling": "Only degenerate radicals' first-order lowering is counted, from their PBE0 orbitals, or for a free atom from the DFT code's built-in PBE atom."}, "check_against_measurements": "This reaction counts as unchecked, as the check had too few cases like it. On 20 measured enthalpies of splitting dimers (halides of Li, Na, K, Al, Ga, In, Sn and Fe, and Al2Me6), ωB97M-V is off by a mean of 5 kJ/mol (3.1%), and passes the marks that were set beforehand.", "check_of_the_search": "Of 139 random reactions that were searched again, with 2.5 times the effort and other random starts, 0 of 263 species and 2 of 32 saddles came out over 4 kJ/mol lower. The largest fall in a barrier was 41 kJ/mol (13%). The reaction enthalpies moved by a mean of 0.1 kJ/mol (0.04%). That leaves out 1 whose repeat hadn't ended.", "products_less_reactants": {"enthalpy_at_298_K_kJ_per_mol": {"ωB97M-V": 29.5, "PBE0-D3(BJ)": 38.7, "r²SCAN-D4": 33.8, "ωB97M(2)": 28.1, "CCSD(T)": 28.6}, "agreement": "The 5 values agree on its sign. They span 11 kJ/mol, or 36% of ωB97M-V's.", "its_parts_kJ_per_mol": {"ωB97M-V electronic energy": 40.6, "spin–orbit shift": 0.0, "PBE0-D3(BJ) zero-point energy": -17.3, "heating to 298 K": 6.2}, "PBE0-D3(BJ)_entropy_at_298_K_J_per_mol_K": 182, "ωB97M-V_Gibbs_energy_at_1_bar_kJ_per_mol": {"298 K": -25, "500 K": -62, "700 K": -99}, "D3(BJ)_dispersion's_part_of_PBE0's_value_kJ_per_mol": 6.4}, "ceilings_on_the_rate": {"method": "A rough ceiling, as no path was searched: the equilibrium constant, times the rate at which the two products would rejoin if every collision of hard spheres 5 Å across did so, and at most kT/h. A barrier to rejoining, a change of spin or the need to line up makes the real rate lower, perhaps by powers of ten. It's the forward rate alone, in the high-pressure limit, so a small molecule at a reactor's pressure can be far slower, and a surface far faster. The rates aren't checked against measurements, and an error of 10 kJ/mol changes one 8-fold at 300 °C. The methods share their entropies, whose error can be tenfold too, and isn't in the spread.", "200 °C": "In every method it's at the cap that kT/h sets, 10^13.0 per s, so the energies don't limit it.", "300 °C": "In every method it's at the cap that kT/h sets, 10^13.1 per s, so the energies don't limit it.", "400 °C": "In every method it's at the cap that kT/h sets, 10^13.1 per s, so the energies don't limit it."}, "species": [{"species": "[BH2(OH)]2", "name": "hydroxyborane dimer", "formula": "H6B2O2", "spin": "singlet", "starts_relaxed": {"by the learned potential": 64, "by DFT, until clearly higher": 5}, "in_PBE0-D3(BJ)": {"bonds_to_the_centre": [{"ligand": "H", "count": 4, "distances_Å": {"B–H": 1.2}, "bond_order": 0.97, "relaxed_force_constant_N_per_m": 358, "ligand's_intrinsic_charge_e": -0.01}, {"ligand": "OH", "count": 2, "binds": "bridging", "distances_Å": {"B–O": [1.555, 1.555]}, "sum_of_those_bonds'_orders": 1.38, "ligand's_intrinsic_charge_e": -0.08}], "angles_degrees": {"H–B–H": [118], "H–B–O": [111, 112], "O–B–O": [91]}, "distance_between_the_centres_Å": 2.187, "bond_order_between_the_centres": 0.04, "centre's_charge_e": {"intrinsic": 0.09, "Bader": 2.06}, "dipole_moment_D": 0.0, "highest_filled_level_eV": -8.02, "orbital_gap_eV": 7.69, "zero_point_energy_kJ_per_mol": 203.5, "entropy_at_298_K_J_per_mol_K": 279, "strongest_harmonic_infrared_bands_[cm⁻¹,km/mol]": [[697, 268], [1102, 195], [2527, 293], [2608, 387], [3909, 229]], "atoms_Å": "B 0.000 0.000 0.000; H -0.787 0.202 -0.883; H 0.617 -1.029 -0.024; O 0.949 1.213 0.210; H 1.865 0.944 0.283; B 0.302 1.458 1.602; H 1.089 1.254 2.484; H -0.315 2.488 1.628; O -0.649 0.246 1.391; H -1.564 0.516 1.317"}}, {"species": "BH2(OH)", "name": "hydroxyborane", "formula": "H3BO", "spin": "singlet", "starts_relaxed": {"by the learned potential": 24, "by DFT, until clearly higher": 3}, "in_PBE0-D3(BJ)": {"bonds_to_the_centre": [{"ligand": "H", "count": 2, "distances_Å": {"B–H": 1.195}, "bond_order": 0.97, "relaxed_force_constant_N_per_m": 376, "ligand's_intrinsic_charge_e": 0.01}, {"ligand": "OH", "count": 1, "distances_Å": {"B–O": 1.348}, "bond_order": 1.3, "relaxed_force_constant_N_per_m": 685, "ligand's_intrinsic_charge_e": -0.17}], "angles_degrees": {"H–B–H": [123], "H–B–O": [117, 121]}, "centre's_charge_e": {"intrinsic": 0.18, "Bader": 2.06}, "dipole_moment_D": 1.53, "highest_filled_level_eV": -8.88, "orbital_gap_eV": 8.33, "zero_point_energy_kJ_per_mol": 93.1, "entropy_at_298_K_J_per_mol_K": 230, "strongest_harmonic_infrared_bands_[cm⁻¹,km/mol]": [[782, 83], [1178, 116], [1383, 150], [2555, 102], [2657, 172]], "atoms_Å": "B 0.000 0.000 0.000; H 0.407 -1.119 -0.105; H -0.412 0.630 -0.935; O 0.020 0.541 1.235; H -0.316 1.438 1.266"}}], "notes_on_the_results": {"remarks": ["The dimer is bridged by 2 OH."]}, "run_times": ["search over shapes, conformers and spins, with the learned potential OrbMol-v2, 2 runs (5 to 10 atoms): 17 to 54 s each on 4 vCPUs (AMD EPYC).", "PBE0-D3(BJ) relaxations and vibrations, in the DFT code, 2 runs (5 to 10 atoms): 34 to 77 s each on 4 vCPUs (AMD EPYC).", "single points in four functionals, with PBE0's charges and bond orders, in the DFT code, 2 runs (5 to 10 atoms): 25 to 50 s each on 4 vCPUs (AMD EPYC).", "CCSD(T) in a triple-zeta basis, and MP2 in a quadruple-zeta one, in the DFT code (10 atoms): 27 s on 8 vCPUs (AMD EPYC).", "CCSD(T) in a triple-zeta basis, and MP2 in a quadruple-zeta one, in the DFT code (5 atoms): 9 s on 4 vCPUs (AMD EPYC)."]}